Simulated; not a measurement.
{"material": "amorphous Y₂O₃ on GaN", "family": "amorphous insulators on GaN and silicon carbide", "design": {"channel": "GaN", "host": "Y", "guest": null, "share": 0.1, "nitrogen": 0}, "what": "one periodic stack of amorphous Y₂O₃ and GaN(0001), with two interfaces", "formula": "Ga120Y42H18N120O72", "method": "Quenched from the melt with the learned potential PET-MAD, and partly relaxed in r²SCAN with the channel's inner planes held. The barriers use this stack's line-up, HSE06 edges for the channel, and dielectric-dependent PBE0 edges for the vibrating glass. The channel is two mirrored halves, whose backs are capped with hydrogen and face each other across a gap.", "check_against_measurements": {"summary": "Barriers for holes were compared with 18 photoemission values from three groups, mostly of simple oxides on GaN. A change of insulator within one group's values was 0.63 eV off, against 1.03 eV for predicting no change, but among the metal oxides alone it was hardly better than predicting no change. Barriers for electrons failed the same check (1.6 eV off, no better than no change), and oxynitrides, the interface's own dipole and the other properties are unchecked.", "properties": {"barrier for holes": {"bar": "missed, with an error in a change of 0.63 eV, where 0.5 was allowed and predicting no change gives 1.03", "least_change_taken_as_resolved": "0.65 eV"}}, "failed": {"barrier for electrons": "an error in a change of 1.63 eV, against a bar of 0.50 and 1.60 for predicting no change"}}, "caveats": ["The hybrid's gaps of these glasses can miss those of real films by about 2 eV either way. Silica's is 9.9 eV against a measured 8.9 (Afanas'ev and Stesmans, 2000), and MgO's barriers on GaN are 2.3 eV for holes and 0.1 for electrons, against a measured 1.2 and 2.8 (Supardan and colleagues, 2019)."], "caution": "Some of these results are doubtful; see the notes after them.", "quench_ps": 13.8, "barriers_ev": {"electrons": 1.304, "holes": 1.003}, "r2scan_gap_at_one_k_point_ev": 1.991, "largest_force_left_ev_angstrom": 0.023, "structure_from_learned_potential": {"lattice_angstrom": [[9.567, 5.524, 0.0], [-9.567, 5.524, 0.0], [0.0, 0.0, 47.696]], "sites_fractional": [["Ga", 0.9985, 0.4967, 0.5804], ["Ga", 0.1653, 0.8326, 0.5916], ["Ga", 0.994, 0.9892, 0.5866], ["Ga", 0.1747, 0.3422, 0.5871], ["Ga", 0.3393, 0.6729, 0.5884], ["Ga", 0.3263, 0.1607, 0.5931], ["Ga", 0.5069, 0.4939, 0.5883], ["Ga", 0.6638, 0.8283, 0.5875], ["Ga", 0.5089, 0.0065, 0.59], ["Ga", 0.6628, 0.3277, 0.5899], ["Ga", 0.8354, 0.6591, 0.5904], ["Ga", 0.8387, 0.1611, 0.5876], ["N", 0.1674, 0.666, 0.5756], ["N", 0.3341, 0.9988, 0.5775], ["N", 0.1643, 0.1656, 0.5764], ["N", 0.3424, 0.5066, 0.5748], ["N", 0.5009, 0.837, 0.5744], ["N", 0.4942, 0.3213, 0.5753], ["N", 0.6706, 0.6624, 0.5749], ["N", 0.8308, 0.9936, 0.5735], ["N", 0.6748, 0.1691, 0.5746], ["N", 0.8301, 0.4935, 0.5746], ["N", 0.0007, 0.8258, 0.5747], ["N", 0.0041, 0.3328, 0.5737], ["Ga", 0.169, 0.6693, 0.5335], ["Ga", 0.3338, 0.0007, 0.5356], ["Ga", 0.1674, 0.1662, 0.5346], ["Ga", 0.3355, 0.5016, 0.5339], ["Ga", 0.5007, 0.8348, 0.5339], ["Ga", 0.4985, 0.3307, 0.5345], ["Ga", 0.6673, 0.6661, 0.5342], ["Ga", 0.8327, 0.9988, 0.5333], ["Ga", 0.6674, 0.167, 0.5342], ["Ga", 0.8302, 0.4993, 0.5333], ["Ga", 0.0, 0.8315, 0.5342], ["Ga", 0.0002, 0.3313, 0.5326], ["N", 0.0, 0.5, 0.5204], ["N", 0.1667, 0.8333, 0.5204], ["N", 0.0, 0.0, 0.5204], ["N", 0.1667, 0.3333, 0.5204], ["N", 0.3333, 0.6667, 0.5204], ["N", 0.3333, 0.1667, 0.5204], ["N", 0.5, 0.5, 0.5204], ["N", 0.6667, 0.8333, 0.5204], ["N", 0.5, 0.0, 0.5204], ["N", 0.6667, 0.3333, 0.5204], ["N", 0.8333, 0.6667, 0.5204], ["N", 0.8333, 0.1667, 0.5204], ["Ga", 0.0, 0.5, 0.4794], ["Ga", 0.1667, 0.8333, 0.4794], ["Ga", 0.0, 0.0, 0.4794], ["Ga", 0.1667, 0.3333, 0.4794], ["Ga", 0.3333, 0.6667, 0.4794], ["Ga", 0.3333, 0.1667, 0.4794], ["Ga", 0.5, 0.5, 0.4794], ["Ga", 0.6667, 0.8333, 0.4794], ["Ga", 0.5, 0.0, 0.4794], ["Ga", 0.6667, 0.3333, 0.4794], ["Ga", 0.8333, 0.6667, 0.4794], ["Ga", 0.8333, 0.1667, 0.4794], ["N", 0.1667, 0.6667, 0.4659], ["N", 0.3333, 1.0, 0.4659], ["N", 0.1667, 0.1667, 0.4659], ["N", 0.3333, 0.5, 0.4659], ["N", 0.5, 0.8333, 0.4659], ["N", 0.5, 0.3333, 0.4659], ["N", 0.6667, 0.6667, 0.4659], ["N", 0.8333, 1.0, 0.4659], ["N", 0.6667, 0.1667, 0.4659], ["N", 0.8333, 0.5, 0.4659], ["N", 0.0, 0.8333, 0.4659], ["N", 1.0, 0.3333, 0.4659], ["Ga", 0.1667, 0.6667, 0.4249], ["Ga", 0.3333, 1.0, 0.4249], ["Ga", 0.1667, 0.1667, 0.4249], ["Ga", 0.3333, 0.5, 0.4249], ["Ga", 0.5, 0.8333, 0.4249], ["Ga", 0.5, 0.3333, 0.4249], ["Ga", 0.6667, 0.6667, 0.4249], ["Ga", 0.8333, 1.0, 0.4249], ["Ga", 0.6667, 0.1667, 0.4249], ["Ga", 0.8333, 0.5, 0.4249], ["Ga", 0.0, 0.8333, 0.4249], ["Ga", 1.0, 0.3333, 0.4249], ["N", 0.0, 0.5, 0.4115], ["N", 0.1667, 0.8333, 0.4115], ["N", 0.0, 0.0, 0.4115], ["N", 0.1667, 0.3333, 0.4115], ["N", 0.3333, 0.6667, 0.4115], ["N", 0.3333, 0.1667, 0.4115], ["N", 0.5, 0.5, 0.4115], ["N", 0.6667, 0.8333, 0.4115], ["N", 0.5, 0.0, 0.4115], ["N", 0.6667, 0.3333, 0.4115], ["N", 0.8333, 0.6667, 0.4115], ["N", 0.8333, 0.1667, 0.4115], ["Ga", 0.0, 0.5, 0.3704], ["Ga", 0.1667, 0.8333, 0.3704], ["Ga", 0.0, 0.0, 0.3704], ["Ga", 0.1667, 0.3333, 0.3704], ["Ga", 0.3333, 0.6667, 0.3704], ["Ga", 0.3333, 0.1667, 0.3704], ["Ga", 0.5, 0.5, 0.3704], ["Ga", 0.6667, 0.8333, 0.3704], ["Ga", 0.5, 0.0, 0.3704], ["Ga", 0.6667, 0.3333, 0.3704], ["Ga", 0.8333, 0.6667, 0.3704], ["Ga", 0.8333, 0.1667, 0.3704], ["N", 0.1667, 0.6667, 0.357], ["N", 0.3333, 1.0, 0.357], ["N", 0.1667, 0.1667, 0.357], ["N", 0.3333, 0.5, 0.357], ["N", 0.5, 0.8333, 0.357], ["N", 0.5, 0.3333, 0.357], ["N", 0.6667, 0.6667, 0.357], ["N", 0.8333, 1.0, 0.357], ["N", 0.6667, 0.1667, 0.357], ["N", 0.8333, 0.5, 0.357], ["N", 0.0, 0.8333, 0.357], ["N", 1.0, 0.3333, 0.357], ["H", 0.3333, 1.0, 0.3356], ["H", 0.1667, 0.1667, 0.3356], ["H", 0.3333, 0.5, 0.3356], ["H", 0.5, 0.8333, 0.3356], ["H", 0.6667, 0.6667, 0.3356], ["H", 0.6667, 0.1667, 0.3356], ["H", 0.8333, 0.5, 0.3356], ["H", 0.0, 0.8333, 0.3356], ["H", 1.0, 0.3333, 0.3356], ["Ga", 0.9988, 0.5046, 0.9999], ["Ga", 0.1676, 0.8422, 0.0002], ["Ga", 0.9977, 0.0039, 0.9993], ["Ga", 0.1673, 0.3384, 0.0012], ["Ga", 0.3362, 0.668, 0.9993], ["Ga", 0.338, 0.1727, 0.0009], ["Ga", 0.5032, 0.5007, 0.9988], ["Ga", 0.664, 0.8296, 0.9988], ["Ga", 0.4982, 0.9993, 0.999], ["Ga", 0.6676, 0.3372, 0.0001], ["Ga", 0.8342, 0.669, 0.9984], ["Ga", 0.8299, 0.1676, 0.0091], ["N", 0.1688, 0.6717, 0.0124], ["N", 0.3356, 0.0034, 0.0138], ["N", 0.1658, 0.1689, 0.0131], ["N", 0.3357, 0.503, 0.0136], ["N", 0.5009, 0.8348, 0.013], ["N", 0.503, 0.3366, 0.0142], ["N", 0.6683, 0.6677, 0.0131], ["N", 0.8305, 0.9995, 0.0136], ["N", 0.6627, 0.1669, 0.0141], ["N", 0.8336, 0.5035, 0.0136], ["N", 0.9988, 0.838, 0.0129], ["N", 0.9973, 0.3368, 0.0143], ["Ga", 0.1678, 0.6679, 0.0539], ["Ga", 0.3336, 0.0003, 0.0545], ["Ga", 0.1667, 0.1666, 0.0542], ["Ga", 0.335, 0.5013, 0.0543], ["Ga", 0.5002, 0.8334, 0.0539], ["Ga", 0.5004, 0.3343, 0.0546], ["Ga", 0.6669, 0.6661, 0.0539], ["Ga", 0.8329, 0.9972, 0.0553], ["Ga", 0.6634, 0.1666, 0.0555], ["Ga", 0.8333, 0.5009, 0.0542], ["Ga", 0.9995, 0.8332, 0.054], ["Ga", 0.0019, 0.3361, 0.0557], ["N", 0.0, 0.5, 0.0679], ["N", 0.1667, 0.8333, 0.0679], ["N", 0.0, 0.0, 0.0679], ["N", 0.1667, 0.3333, 0.0679], ["N", 0.3333, 0.6667, 0.0679], ["N", 0.3333, 0.1667, 0.0679], ["N", 0.5, 0.5, 0.0679], ["N", 0.6667, 0.8333, 0.0679], ["N", 0.5, 0.0, 0.0679], ["N", 0.6667, 0.3333, 0.0679], ["N", 0.8333, 0.6667, 0.0679], ["N", 0.8333, 0.1667, 0.0679], ["Ga", 0.0, 0.5, 0.1089], ["Ga", 0.1667, 0.8333, 0.1089], ["Ga", 0.0, 0.0, 0.1089], ["Ga", 0.1667, 0.3333, 0.1089], ["Ga", 0.3333, 0.6667, 0.1089], ["Ga", 0.3333, 0.1667, 0.1089], ["Ga", 0.5, 0.5, 0.1089], ["Ga", 0.6667, 0.8333, 0.1089], ["Ga", 0.5, 0.0, 0.1089], ["Ga", 0.6667, 0.3333, 0.1089], ["Ga", 0.8333, 0.6667, 0.1089], ["Ga", 0.8333, 0.1667, 0.1089], ["N", 0.1667, 0.6667, 0.1223], ["N", 0.3333, 1.0, 0.1223], ["N", 0.1667, 0.1667, 0.1223], ["N", 0.3333, 0.5, 0.1223], ["N", 0.5, 0.8333, 0.1223], ["N", 0.5, 0.3333, 0.1223], ["N", 0.6667, 0.6667, 0.1223], ["N", 0.8333, 1.0, 0.1223], ["N", 0.6667, 0.1667, 0.1223], ["N", 0.8333, 0.5, 0.1223], ["N", 0.0, 0.8333, 0.1223], ["N", 1.0, 0.3333, 0.1223], ["Ga", 0.1667, 0.6667, 0.1634], ["Ga", 0.3333, 1.0, 0.1634], ["Ga", 0.1667, 0.1667, 0.1634], ["Ga", 0.3333, 0.5, 0.1634], ["Ga", 0.5, 0.8333, 0.1634], ["Ga", 0.5, 0.3333, 0.1634], ["Ga", 0.6667, 0.6667, 0.1634], ["Ga", 0.8333, 1.0, 0.1634], ["Ga", 0.6667, 0.1667, 0.1634], ["Ga", 0.8333, 0.5, 0.1634], ["Ga", 0.0, 0.8333, 0.1634], ["Ga", 1.0, 0.3333, 0.1634], ["N", 0.0, 0.5, 0.1768], ["N", 0.1667, 0.8333, 0.1768], ["N", 0.0, 0.0, 0.1768], ["N", 0.1667, 0.3333, 0.1768], ["N", 0.3333, 0.6667, 0.1768], ["N", 0.3333, 0.1667, 0.1768], ["N", 0.5, 0.5, 0.1768], ["N", 0.6667, 0.8333, 0.1768], ["N", 0.5, 0.0, 0.1768], ["N", 0.6667, 0.3333, 0.1768], ["N", 0.8333, 0.6667, 0.1768], ["N", 0.8333, 0.1667, 0.1768], ["Ga", 0.0, 0.5, 0.2178], ["Ga", 0.1667, 0.8333, 0.2178], ["Ga", 0.0, 0.0, 0.2178], ["Ga", 0.1667, 0.3333, 0.2178], ["Ga", 0.3333, 0.6667, 0.2178], ["Ga", 0.3333, 0.1667, 0.2178], ["Ga", 0.5, 0.5, 0.2178], ["Ga", 0.6667, 0.8333, 0.2178], ["Ga", 0.5, 0.0, 0.2178], ["Ga", 0.6667, 0.3333, 0.2178], ["Ga", 0.8333, 0.6667, 0.2178], ["Ga", 0.8333, 0.1667, 0.2178], ["N", 0.1667, 0.6667, 0.2312], ["N", 0.3333, 1.0, 0.2312], ["N", 0.1667, 0.1667, 0.2312], ["N", 0.3333, 0.5, 0.2312], ["N", 0.5, 0.8333, 0.2312], ["N", 0.5, 0.3333, 0.2312], ["N", 0.6667, 0.6667, 0.2312], ["N", 0.8333, 1.0, 0.2312], ["N", 0.6667, 0.1667, 0.2312], ["N", 0.8333, 0.5, 0.2312], ["N", 0.0, 0.8333, 0.2312], ["N", 1.0, 0.3333, 0.2312], ["H", 0.3333, 1.0, 0.2526], ["H", 0.1667, 0.1667, 0.2526], ["H", 0.3333, 0.5, 0.2526], ["H", 0.5, 0.8333, 0.2526], ["H", 0.6667, 0.6667, 0.2526], ["H", 0.6667, 0.1667, 0.2526], ["H", 0.8333, 0.5, 0.2526], ["H", 0.0, 0.8333, 0.2526], ["H", 1.0, 0.3333, 0.2526], ["O", 0.6478, 0.8109, 0.6254], ["O", 0.3177, 0.4467, 0.8041], ["O", 0.8863, 0.1703, 0.6248], ["O", 0.5142, 0.0166, 0.8997], ["O", 0.0306, 0.1263, 0.8068], ["Y", 0.3754, 0.5251, 0.6469], ["O", 0.788, 0.6376, 0.9012], ["Y", 0.8263, 0.9933, 0.6983], ["O", 0.5068, 0.003, 0.9605], ["O", 0.9002, 0.8513, 0.8384], ["O", 0.1565, 0.8162, 0.6297], ["O", 0.336, 0.8522, 0.6762], ["O", 0.9665, 0.442, 0.6622], ["Y", 0.3366, 0.4764, 0.9375], ["O", 0.5041, 0.4648, 0.626], ["O", 0.5483, 0.2626, 0.8452], ["Y", 0.6644, 0.4604, 0.8709], ["Y", 0.5293, 0.8793, 0.6548], ["Y", 0.9868, 0.7658, 0.8703], ["O", 0.4342, 0.4329, 0.6805], ["O", 0.5583, 0.038, 0.6271], ["O", 0.3429, 0.6894, 0.6276], ["O", 0.6695, 0.8261, 0.9606], ["Y", 0.6832, 0.5065, 0.7618], ["O", 0.2606, 0.5695, 0.6844], ["Y", 0.1567, 0.6486, 0.6546], ["O", 0.8685, 0.5078, 0.8541], ["Y", 0.9759, 0.2061, 0.9368], ["Y", 0.6908, 0.7046, 0.8166], ["O", 0.6604, 0.3195, 0.9038], ["Y", 0.1703, 0.0393, 0.9382], ["O", 0.0057, 0.1924, 0.684], ["O", 0.6566, 0.3203, 0.628], ["O", 0.6598, 0.3042, 0.6867], ["O", 0.0688, 0.6507, 0.9013], ["O", 0.842, 0.6719, 0.9598], ["Y", 0.6606, 0.1685, 0.7243], ["Y", 0.8565, 0.504, 0.6911], ["O", 0.8381, 0.6377, 0.6284], ["O", 0.757, 0.5995, 0.7163], ["O", 0.9203, 0.6441, 0.7632], ["Y", 0.0698, 0.1681, 0.6436], ["O", 0.4403, 0.6656, 0.9076], ["Y", 0.9637, 0.7988, 0.7288], ["Y", 0.1204, 0.1309, 0.8777], ["O", 0.2586, 0.1913, 0.8428], ["O", 0.1898, 0.9117, 0.848], ["O", 0.3409, 0.1691, 0.7866], ["O", 0.0123, 0.9277, 0.9026], ["Y", 0.1529, 0.0175, 0.8085], ["O", 0.1577, 0.283, 0.743], ["O", 0.7208, 0.326, 0.7675], ["Y", 0.4858, 0.2928, 0.6583], ["Y", 0.4355, 0.6491, 0.8623], ["Y", 0.3446, 0.5044, 0.7608], ["O", 0.8145, 0.8716, 0.7362], ["O", 0.5343, 0.5336, 0.8507], ["Y", 0.1707, 0.6919, 0.9415], ["O", 0.9674, 0.3882, 0.8047], ["O", 0.7238, 0.15, 0.8423], ["O", 0.2106, 0.5118, 0.8566], ["Y", 0.8217, 0.4894, 0.9335], ["O", 0.1458, 0.3565, 0.964], ["O", 0.2908, 0.1443, 0.6331], ["O", 0.9788, 0.9658, 0.6248], ["O", 0.4917, 0.9539, 0.739], ["O", 0.6126, 0.8194, 0.8421], ["O", 0.9138, 0.3354, 0.9122], ["O", 0.9834, 0.2072, 0.8627], ["O", 0.6512, 0.7824, 0.68], ["Y", 0.7622, 0.2302, 0.6505], ["O", 0.7973, 0.0942, 0.7378], ["Y", 0.819, 0.8127, 0.9313], ["Y", 0.1181, 0.3415, 0.8237], ["O", 0.5883, 0.6524, 0.7761], ["Y", 0.2948, 0.185, 0.7394], ["Y", 0.8177, 0.0177, 0.833], ["O", 0.7662, 0.9415, 0.7916], ["Y", 0.3139, 0.7586, 0.718], ["O", 0.9999, 0.5233, 0.9616], ["Y", 0.5067, 0.1729, 0.9349], ["Y", 0.7466, 0.3268, 0.8158], ["Y", 0.8125, 0.7915, 0.6475], ["Y", 0.4366, 0.343, 0.8168], ["O", 0.6736, 0.4881, 0.8083], ["O", 0.3216, 0.1228, 0.6964], ["O", 0.4946, 0.4882, 0.961], ["Y", 0.7348, 0.1597, 0.8877], ["O", 0.1649, 0.2489, 0.9161], ["O", 0.6811, 0.0604, 0.6826], ["O", 0.904, 0.3871, 0.7214], ["O", 0.0949, 0.9876, 0.7577], ["O", 0.1905, 0.372, 0.6256], ["Y", 0.5466, 0.8723, 0.9314], ["Y", 0.0205, 0.4683, 0.8759], ["Y", 0.957, 0.0792, 0.7631], ["O", 0.9825, 0.0171, 0.9602], ["O", 0.7739, 0.0173, 0.9157], ["Y", 0.9709, 0.4815, 0.7632], ["O", 0.9754, 0.9103, 0.6831], ["O", 0.3485, 0.1753, 0.9627], ["Y", 0.6256, 0.8648, 0.7561], ["O", 0.4662, 0.4106, 0.7428], ["O", 0.32, 0.1159, 0.9029], ["O", 0.4596, 0.6873, 0.7314], ["O", 0.6782, 0.3283, 0.9621], ["O", 0.1819, 0.5614, 0.7457], ["Y", 0.1961, 0.9509, 0.6678], ["Y", 0.0918, 0.3863, 0.7066], ["Y", 0.3922, 0.0678, 0.8657], ["O", 0.3405, 0.6704, 0.9598], ["O", 0.1716, 0.864, 0.9611], ["O", 0.0734, 0.7165, 0.698], ["Y", 0.5642, 0.5978, 0.7076]]}, "structure_after_r2scan": {"lattice_angstrom": [[9.567, 5.524, 0.0], [-9.567, 5.524, 0.0], [0.0, 0.0, 47.696]], "sites_fractional": [["Ga", 0.9977, 0.4962, 0.5805], ["Ga", 0.1646, 0.8322, 0.5912], ["Ga", 0.993, 0.9883, 0.5866], ["Ga", 0.1729, 0.3397, 0.5871], ["Ga", 0.3377, 0.6715, 0.5884], ["Ga", 0.325, 0.1597, 0.5929], ["Ga", 0.5058, 0.4944, 0.5885], ["Ga", 0.6635, 0.8293, 0.5874], ["Ga", 0.5074, 0.0058, 0.5899], ["Ga", 0.6619, 0.3274, 0.5895], ["Ga", 0.8348, 0.6592, 0.59], ["Ga", 0.8372, 0.1608, 0.5874], ["N", 0.1666, 0.6656, 0.5755], ["N", 0.3334, 0.9986, 0.5773], ["N", 0.1633, 0.1642, 0.5762], ["N", 0.3406, 0.5052, 0.575], ["N", 0.4996, 0.8363, 0.5745], ["N", 0.4933, 0.3219, 0.5754], ["N", 0.6697, 0.6628, 0.5749], ["N", 0.8307, 0.994, 0.5734], ["N", 0.6735, 0.1684, 0.5746], ["N", 0.8293, 0.4933, 0.5744], ["N", 0.0001, 0.8257, 0.5745], ["N", 0.0032, 0.3322, 0.5737], ["Ga", 0.1689, 0.6693, 0.5336], ["Ga", 0.3338, 0.0008, 0.5356], ["Ga", 0.1673, 0.166, 0.5347], ["Ga", 0.3354, 0.5015, 0.5341], ["Ga", 0.5005, 0.8348, 0.534], ["Ga", 0.4982, 0.3308, 0.5347], ["Ga", 0.6672, 0.6662, 0.5343], ["Ga", 0.8327, 0.9989, 0.5333], ["Ga", 0.6672, 0.1669, 0.5342], ["Ga", 0.8302, 0.4993, 0.5333], ["Ga", 0.9999, 0.8316, 0.5341], ["Ga", 0.0002, 0.3313, 0.5327], ["N", 0.0, 0.5, 0.5204], ["N", 0.1667, 0.8333, 0.5204], ["N", 0.0, 0.0, 0.5204], ["N", 0.1667, 0.3333, 0.5204], ["N", 0.3333, 0.6667, 0.5204], ["N", 0.3333, 0.1667, 0.5204], ["N", 0.5, 0.5, 0.5204], ["N", 0.6667, 0.8333, 0.5204], ["N", 0.5, 0.0, 0.5204], ["N", 0.6667, 0.3333, 0.5204], ["N", 0.8333, 0.6667, 0.5204], ["N", 0.8333, 0.1667, 0.5204], ["Ga", 0.0, 0.5, 0.4794], ["Ga", 0.1667, 0.8333, 0.4794], ["Ga", 0.0, 0.0, 0.4794], ["Ga", 0.1667, 0.3333, 0.4794], ["Ga", 0.3333, 0.6667, 0.4794], ["Ga", 0.3333, 0.1667, 0.4794], ["Ga", 0.5, 0.5, 0.4794], ["Ga", 0.6667, 0.8333, 0.4794], ["Ga", 0.5, 0.0, 0.4794], ["Ga", 0.6667, 0.3333, 0.4794], ["Ga", 0.8333, 0.6667, 0.4794], ["Ga", 0.8333, 0.1667, 0.4794], ["N", 0.1667, 0.6667, 0.4659], ["N", 0.3333, 1.0, 0.4659], ["N", 0.1667, 0.1667, 0.4659], ["N", 0.3333, 0.5, 0.4659], ["N", 0.5, 0.8333, 0.4659], ["N", 0.5, 0.3333, 0.4659], ["N", 0.6667, 0.6667, 0.4659], ["N", 0.8333, 1.0, 0.4659], ["N", 0.6667, 0.1667, 0.4659], ["N", 0.8333, 0.5, 0.4659], ["N", 0.0, 0.8333, 0.4659], ["N", 1.0, 0.3333, 0.4659], ["Ga", 0.1667, 0.6667, 0.4249], ["Ga", 0.3333, 1.0, 0.4249], ["Ga", 0.1667, 0.1667, 0.4249], ["Ga", 0.3333, 0.5, 0.4249], ["Ga", 0.5, 0.8333, 0.4249], ["Ga", 0.5, 0.3333, 0.4249], ["Ga", 0.6667, 0.6667, 0.4249], ["Ga", 0.8333, 1.0, 0.4249], ["Ga", 0.6667, 0.1667, 0.4249], ["Ga", 0.8333, 0.5, 0.4249], ["Ga", 0.0, 0.8333, 0.4249], ["Ga", 1.0, 0.3333, 0.4249], ["N", 0.0, 0.5, 0.4115], ["N", 0.1667, 0.8333, 0.4115], ["N", 0.0, 0.0, 0.4115], ["N", 0.1667, 0.3333, 0.4115], ["N", 0.3333, 0.6667, 0.4115], ["N", 0.3333, 0.1667, 0.4115], ["N", 0.5, 0.5, 0.4115], ["N", 0.6667, 0.8333, 0.4115], ["N", 0.5, 0.0, 0.4115], ["N", 0.6667, 0.3333, 0.4115], ["N", 0.8333, 0.6667, 0.4115], ["N", 0.8333, 0.1667, 0.4115], ["Ga", 0.0, 0.5, 0.3704], ["Ga", 0.1667, 0.8333, 0.3704], ["Ga", 0.0, 0.0, 0.3704], ["Ga", 0.1667, 0.3333, 0.3704], ["Ga", 0.3333, 0.6667, 0.3704], ["Ga", 0.3333, 0.1667, 0.3704], ["Ga", 0.5, 0.5, 0.3704], ["Ga", 0.6667, 0.8333, 0.3704], ["Ga", 0.5, 0.0, 0.3704], ["Ga", 0.6667, 0.3333, 0.3704], ["Ga", 0.8333, 0.6667, 0.3704], ["Ga", 0.8333, 0.1667, 0.3704], ["N", 0.1667, 0.6667, 0.357], ["N", 0.3333, 1.0, 0.357], ["N", 0.1667, 0.1667, 0.357], ["N", 0.3333, 0.5, 0.357], ["N", 0.5, 0.8333, 0.357], ["N", 0.5, 0.3333, 0.357], ["N", 0.6667, 0.6667, 0.357], ["N", 0.8333, 1.0, 0.357], ["N", 0.6667, 0.1667, 0.357], ["N", 0.8333, 0.5, 0.357], ["N", 0.0, 0.8333, 0.357], ["N", 1.0, 0.3333, 0.357], ["H", 0.3333, 1.0, 0.3356], ["H", 0.1667, 0.1667, 0.3356], ["H", 0.3333, 0.5, 0.3356], ["H", 0.5, 0.8333, 0.3356], ["H", 0.6667, 0.6667, 0.3356], ["H", 0.6667, 0.1667, 0.3356], ["H", 0.8333, 0.5, 0.3356], ["H", 0.0, 0.8333, 0.3356], ["H", 1.0, 0.3333, 0.3356], ["Ga", 0.9989, 0.505, 0.9994], ["Ga", 0.1677, 0.842, 0.9997], ["Ga", 0.998, 0.0038, 0.9991], ["Ga", 0.167, 0.3381, 0.0009], ["Ga", 0.3355, 0.6682, 0.9991], ["Ga", 0.3381, 0.1725, 0.0005], ["Ga", 0.5027, 0.5008, 0.9983], ["Ga", 0.6636, 0.8292, 0.999], ["Ga", 0.4983, 0.9992, 0.9992], ["Ga", 0.6678, 0.3372, 0.9998], ["Ga", 0.8339, 0.6687, 0.9982], ["Ga", 0.8299, 0.1677, 0.009], ["N", 0.1684, 0.6719, 0.0124], ["N", 0.3353, 0.0033, 0.0137], ["N", 0.1662, 0.1691, 0.013], ["N", 0.3354, 0.503, 0.0134], ["N", 0.5006, 0.8345, 0.0131], ["N", 0.5031, 0.3369, 0.0139], ["N", 0.668, 0.6671, 0.0131], ["N", 0.8307, 0.9996, 0.0135], ["N", 0.6627, 0.1672, 0.014], ["N", 0.8337, 0.5034, 0.0134], ["N", 0.9991, 0.8379, 0.0127], ["N", 0.9976, 0.3373, 0.0141], ["Ga", 0.1677, 0.668, 0.0537], ["Ga", 0.3334, 0.0002, 0.0543], ["Ga", 0.1669, 0.1667, 0.054], ["Ga", 0.335, 0.5013, 0.0541], ["Ga", 0.5, 0.8333, 0.0539], ["Ga", 0.5004, 0.3345, 0.0543], ["Ga", 0.6668, 0.6658, 0.0537], ["Ga", 0.8329, 0.9971, 0.0551], ["Ga", 0.6632, 0.1667, 0.0553], ["Ga", 0.8333, 0.501, 0.054], ["Ga", 0.9995, 0.8332, 0.0538], ["Ga", 0.002, 0.3364, 0.0555], ["N", 0.0, 0.5, 0.0679], ["N", 0.1667, 0.8333, 0.0679], ["N", 0.0, 0.0, 0.0679], ["N", 0.1667, 0.3333, 0.0679], ["N", 0.3333, 0.6667, 0.0679], ["N", 0.3333, 0.1667, 0.0679], ["N", 0.5, 0.5, 0.0679], ["N", 0.6667, 0.8333, 0.0679], ["N", 0.5, 0.0, 0.0679], ["N", 0.6667, 0.3333, 0.0679], ["N", 0.8333, 0.6667, 0.0679], ["N", 0.8333, 0.1667, 0.0679], ["Ga", 0.0, 0.5, 0.1089], ["Ga", 0.1667, 0.8333, 0.1089], ["Ga", 0.0, 0.0, 0.1089], ["Ga", 0.1667, 0.3333, 0.1089], ["Ga", 0.3333, 0.6667, 0.1089], ["Ga", 0.3333, 0.1667, 0.1089], ["Ga", 0.5, 0.5, 0.1089], ["Ga", 0.6667, 0.8333, 0.1089], ["Ga", 0.5, 0.0, 0.1089], ["Ga", 0.6667, 0.3333, 0.1089], ["Ga", 0.8333, 0.6667, 0.1089], ["Ga", 0.8333, 0.1667, 0.1089], ["N", 0.1667, 0.6667, 0.1223], ["N", 0.3333, 1.0, 0.1223], ["N", 0.1667, 0.1667, 0.1223], ["N", 0.3333, 0.5, 0.1223], ["N", 0.5, 0.8333, 0.1223], ["N", 0.5, 0.3333, 0.1223], ["N", 0.6667, 0.6667, 0.1223], ["N", 0.8333, 1.0, 0.1223], ["N", 0.6667, 0.1667, 0.1223], ["N", 0.8333, 0.5, 0.1223], ["N", 0.0, 0.8333, 0.1223], ["N", 1.0, 0.3333, 0.1223], ["Ga", 0.1667, 0.6667, 0.1634], ["Ga", 0.3333, 1.0, 0.1634], ["Ga", 0.1667, 0.1667, 0.1634], ["Ga", 0.3333, 0.5, 0.1634], ["Ga", 0.5, 0.8333, 0.1634], ["Ga", 0.5, 0.3333, 0.1634], ["Ga", 0.6667, 0.6667, 0.1634], ["Ga", 0.8333, 1.0, 0.1634], ["Ga", 0.6667, 0.1667, 0.1634], ["Ga", 0.8333, 0.5, 0.1634], ["Ga", 0.0, 0.8333, 0.1634], ["Ga", 1.0, 0.3333, 0.1634], ["N", 0.0, 0.5, 0.1768], ["N", 0.1667, 0.8333, 0.1768], ["N", 0.0, 0.0, 0.1768], ["N", 0.1667, 0.3333, 0.1768], ["N", 0.3333, 0.6667, 0.1768], ["N", 0.3333, 0.1667, 0.1768], ["N", 0.5, 0.5, 0.1768], ["N", 0.6667, 0.8333, 0.1768], ["N", 0.5, 0.0, 0.1768], ["N", 0.6667, 0.3333, 0.1768], ["N", 0.8333, 0.6667, 0.1768], ["N", 0.8333, 0.1667, 0.1768], ["Ga", 0.0, 0.5, 0.2178], ["Ga", 0.1667, 0.8333, 0.2178], ["Ga", 0.0, 0.0, 0.2178], ["Ga", 0.1667, 0.3333, 0.2178], ["Ga", 0.3333, 0.6667, 0.2178], ["Ga", 0.3333, 0.1667, 0.2178], ["Ga", 0.5, 0.5, 0.2178], ["Ga", 0.6667, 0.8333, 0.2178], ["Ga", 0.5, 0.0, 0.2178], ["Ga", 0.6667, 0.3333, 0.2178], ["Ga", 0.8333, 0.6667, 0.2178], ["Ga", 0.8333, 0.1667, 0.2178], ["N", 0.1667, 0.6667, 0.2312], ["N", 0.3333, 1.0, 0.2312], ["N", 0.1667, 0.1667, 0.2312], ["N", 0.3333, 0.5, 0.2312], ["N", 0.5, 0.8333, 0.2312], ["N", 0.5, 0.3333, 0.2312], ["N", 0.6667, 0.6667, 0.2312], ["N", 0.8333, 1.0, 0.2312], ["N", 0.6667, 0.1667, 0.2312], ["N", 0.8333, 0.5, 0.2312], ["N", 0.0, 0.8333, 0.2312], ["N", 1.0, 0.3333, 0.2312], ["H", 0.3333, 1.0, 0.2526], ["H", 0.1667, 0.1667, 0.2526], ["H", 0.3333, 0.5, 0.2526], ["H", 0.5, 0.8333, 0.2526], ["H", 0.6667, 0.6667, 0.2526], ["H", 0.6667, 0.1667, 0.2526], ["H", 0.8333, 0.5, 0.2526], ["H", 0.0, 0.8333, 0.2526], ["H", 1.0, 0.3333, 0.2526], ["O", 0.6494, 0.8178, 0.6252], ["O", 0.3077, 0.4548, 0.8038], ["O", 0.8808, 0.1697, 0.6247], ["O", 0.514, 0.0128, 0.9005], ["O", 0.0117, 0.1238, 0.8057], ["Y", 0.3637, 0.5178, 0.6476], ["O", 0.7818, 0.637, 0.9013], ["Y", 0.8149, 0.9872, 0.6982], ["O", 0.5087, 0.003, 0.9608], ["O", 0.8878, 0.8515, 0.8395], ["O", 0.1527, 0.8145, 0.6292], ["O", 0.3262, 0.8466, 0.6759], ["O", 0.9581, 0.4393, 0.6628], ["Y", 0.332, 0.4745, 0.9371], ["O", 0.5004, 0.4675, 0.6262], ["O", 0.5291, 0.2633, 0.8456], ["Y", 0.6539, 0.4595, 0.8714], ["Y", 0.5208, 0.8742, 0.6546], ["Y", 0.9764, 0.7656, 0.8705], ["O", 0.4288, 0.4285, 0.6805], ["O", 0.5523, 0.0356, 0.6272], ["O", 0.337, 0.6841, 0.6276], ["O", 0.667, 0.8235, 0.9609], ["Y", 0.6749, 0.5055, 0.7622], ["O", 0.2495, 0.5635, 0.6842], ["Y", 0.1476, 0.6463, 0.6547], ["O", 0.8573, 0.5085, 0.8544], ["Y", 0.976, 0.2033, 0.9364], ["Y", 0.6803, 0.7057, 0.8165], ["O", 0.6587, 0.3176, 0.9034], ["Y", 0.1709, 0.0396, 0.9375], ["O", 0.9894, 0.189, 0.684], ["O", 0.6538, 0.3192, 0.6275], ["O", 0.6511, 0.2994, 0.6862], ["O", 0.0594, 0.6485, 0.9009], ["O", 0.8405, 0.6704, 0.9598], ["Y", 0.6463, 0.1596, 0.7232], ["Y", 0.8473, 0.4988, 0.6919], ["O", 0.8355, 0.6382, 0.6279], ["O", 0.7494, 0.5973, 0.7162], ["O", 0.9123, 0.6393, 0.7625], ["Y", 0.0589, 0.1623, 0.6443], ["O", 0.4257, 0.6629, 0.9076], ["Y", 0.956, 0.7964, 0.7286], ["Y", 0.115, 0.123, 0.8769], ["O", 0.2333, 0.2151, 0.8401], ["O", 0.1845, 0.9369, 0.8501], ["O", 0.3308, 0.1753, 0.787], ["O", 0.009, 0.9243, 0.9031], ["Y", 0.1447, 0.0276, 0.8084], ["O", 0.1455, 0.2787, 0.7424], ["O", 0.7128, 0.327, 0.7693], ["Y", 0.4823, 0.2924, 0.6573], ["Y", 0.4231, 0.6473, 0.8624], ["Y", 0.332, 0.4999, 0.7602], ["O", 0.8056, 0.8674, 0.736], ["O", 0.5241, 0.5342, 0.8513], ["Y", 0.1692, 0.6907, 0.9404], ["O", 0.9541, 0.3824, 0.8065], ["O", 0.7021, 0.1442, 0.8436], ["O", 0.1987, 0.5121, 0.8566], ["Y", 0.8207, 0.4895, 0.933], ["O", 0.1442, 0.3541, 0.9636], ["O", 0.2891, 0.1427, 0.6327], ["O", 0.9735, 0.9631, 0.6247], ["O", 0.479, 0.9469, 0.7385], ["O", 0.5987, 0.8188, 0.8421], ["O", 0.9134, 0.3344, 0.9124], ["O", 0.9654, 0.1942, 0.8638], ["O", 0.6407, 0.7765, 0.6797], ["Y", 0.7553, 0.2266, 0.6508], ["O", 0.7811, 0.0852, 0.7378], ["Y", 0.8178, 0.813, 0.9317], ["Y", 0.1119, 0.3362, 0.8248], ["O", 0.5793, 0.6477, 0.7756], ["Y", 0.284, 0.1832, 0.7392], ["Y", 0.804, 0.0168, 0.8327], ["O", 0.7526, 0.9304, 0.7916], ["Y", 0.3028, 0.7526, 0.7178], ["O", 0.0002, 0.5239, 0.9611], ["Y", 0.5073, 0.171, 0.9349], ["Y", 0.7347, 0.3269, 0.8166], ["Y", 0.8057, 0.7877, 0.6475], ["Y", 0.427, 0.3508, 0.8169], ["O", 0.6653, 0.4904, 0.809], ["O", 0.3099, 0.1163, 0.6971], ["O", 0.4918, 0.4898, 0.9606], ["Y", 0.7375, 0.1556, 0.8884], ["O", 0.1625, 0.243, 0.9155], ["O", 0.6695, 0.0545, 0.6827], ["O", 0.8896, 0.3795, 0.7222], ["O", 0.0854, 0.9861, 0.7582], ["O", 0.1838, 0.3634, 0.6257], ["Y", 0.5426, 0.8678, 0.932], ["Y", 0.0094, 0.467, 0.8753], ["Y", 0.9439, 0.0739, 0.7626], ["O", 0.9833, 0.0163, 0.9601], ["O", 0.7719, 0.0133, 0.9168], ["Y", 0.9592, 0.4741, 0.7642], ["O", 0.9671, 0.9105, 0.6828], ["O", 0.3484, 0.1739, 0.9624], ["Y", 0.6136, 0.8591, 0.756], ["O", 0.4568, 0.4074, 0.7427], ["O", 0.323, 0.1161, 0.9024], ["O", 0.4482, 0.6818, 0.7311], ["O", 0.6783, 0.3279, 0.9618], ["O", 0.1683, 0.5555, 0.7451], ["Y", 0.1893, 0.9481, 0.6677], ["Y", 0.0786, 0.3827, 0.7067], ["Y", 0.4017, 0.065, 0.8664], ["O", 0.338, 0.6702, 0.9599], ["O", 0.1717, 0.8625, 0.9606], ["O", 0.0628, 0.7135, 0.6969], ["Y", 0.5555, 0.5935, 0.7078]]}, "definitions": "The barrier for holes is the channel's valence edge less the insulator's, and that for electrons is the insulator's conduction edge less the channel's. By our own rule, the glass's valence edge passes over one filled level for every 20 anions, which in oxides usually puts it 0.2 to 0.7 eV under the highest, and with nitrogen can put it further. Its conduction edge passes over up to as many empty levels that are spread over fewer than ten atoms.", "notes_on_the_results": {"known_limit": "Against 12 measured cases on GaN and SiC, ten of this method's conduction edges were within about 0.8 eV, as often high as low. MgO's was about 3 eV too low, and that of an oxide of Al and Ti 1.5 eV too high. So a change in the barrier for electrons between insulators was no better than predicting none. "}, "run_times": ["r²SCAN and HSE06 on the channel's crystal (4 atoms): 11 s on 16 vCPUs (Intel Xeon).", "melt, quench and vibrations of the glass with PET-MAD, 6 runs (100 atoms): 794 to 1,457 s each on 4 vCPUs (AMD EPYC, Intel Xeon).", "r²SCAN relaxation of the glass in the DFT code, 6 runs (100 atoms): 71 to 793 s each on 16 vCPUs (AMD EPYC, Intel Xeon).", "levels of the glass in the DFT code, once with HSE06 and twice with dielectric-dependent PBE0, 6 runs (100 atoms): 268 to 374 s each on 16 vCPUs (AMD EPYC, Intel Xeon).", "melt and quench of the insulator on the channel with PET-MAD, 10 runs (282 atoms): 665 to 1,709 s each on 16 vCPUs (AMD EPYC, Intel Xeon).", "r²SCAN relaxation of the stack in the DFT code, 10 runs (372 atoms): 448 to 939 s each on 16 vCPUs (AMD EPYC, Intel Xeon)."]}